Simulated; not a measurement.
{"formula": "CsAgTcF6", "space_group": "P-31c", "property": "magnetic ordering temperature, exchange couplings and magnons", "method": {"name": "r²SCAN fit to collinear orders' energies, with a classical Monte Carlo", "program": "The DFT code and UppASD 6.0.2", "known_error": "On insulators in our tests, it came within a quarter of the measured ordering temperature for 8 of 17, and was mostly too high."}, "notes": ["These values belong to the calculated collinear order, which may well not be the real one, and another order would have others.", "The couplings are from the energies of collinear orders, with the relaxed crystal held. 10 runs were made, in cells of up to 36 atoms. The k-meshes have 15 to 32 points.", "The model leaves out anisotropy, which can hold a collinear order against a small gain.", "The Curie–Weiss temperature is much rougher than an ordering temperature, and can have the wrong sign where couplings compete.", "A coupling's neighbours are the number of such pairs that an atom of its first site has, on average.", "With the same couplings, quantum spins S would have mean-field and Curie–Weiss temperatures (S + 1)/S times as large as these classical ones.", "The remaining notes are on the crystal's structure and ground state.", "r²SCAN can choose the wrong magnetic order, or give one to a crystal that really has none."], "caution": "Some of these results are doubtful; see the notes after them.", "structure": {"cell": {"a": 6.049, "c": 12.129}, "sites": [["Cs", "2b", 0, 0, 0], ["Ag", "2c", "1/3", "2/3", 0.25], ["Tc", "2d", "2/3", "1/3", 0.25], ["F", "12i", 0.063, 0.4072, 0.6592]], "relaxed_in": "r²SCAN", "starting_structure": "a calculated one from the Alexandria database"}, "values": {"neel_temperature_K": null, "mean_field_temperature_K": null, "curie_weiss_temperature_K": -3.0, "model_keeps_the_order": false, "magnon_bandwidth_meV": null, "mean_spins_with_what_they_induce_μB": {"Tc": 3.0}, "chief_couplings": [{"pair": "Tc–Tc", "distance_Å": 6.05, "neighbours": 6, "spins": "67% opposed", "J_meV": -0.13}, {"pair": "Tc–Tc", "distance_Å": 7.0, "neighbours": 6, "spins": "33% opposed", "J_meV": 0.0}, {"pair": "Tc–Tc", "distance_Å": 9.25, "neighbours": 6, "spins": "opposed", "J_meV": 0.0}]}, "ground_state": {"method": "r²SCAN", "program": "dft", "energy_above_hull_meV_per_atom": 24, "magnetic_order": "antiferromagnetic"}, "notes_on_the_results": {"notes": ["They are fitted to E = −Σ J e·e over pairs of unit vectors, so a positive J favours parallel spins. There are 3 couplings, out to 9.3 Å, which take in those of longer bonds. The fit misses the energies by 0.00 meV per spin, where those energies span 0.52 meV per spin.", "All of one atom's couplings add up to: Tc +0.26 meV. In such a sum each counts as positive where it favours this order. In the model, parallel spins lie 0.52 meV per spin above this order, with the structure held.", "Cooled in UppASD, the model ends in a spiral or canted state, 0.06 meV per spin below this order. That gain is 31.1% of the cooled state's energy. In that state the Tc–Tc pairs at 6.05 Å that are parallel in this order have a mean cosine of −0.50, and the Tc–Tc pairs at 6.05 Å that are opposed in this order have a mean cosine of −0.50.", "In a classical Monte Carlo (UppASD) the cooled state orders at 0.57 K, against 1.5 K in mean field. Since that state isn't the collinear order that was calculated, neither of its temperatures is given as a value. In two directions or three the order has next to no stiffness against a slow twist, since its couplings are weak there, or cancel. The Monte Carlo's figure then rests on what little holds the order together, and on the shape of the sample that was simulated, so it isn't given as a value. Whether and where the real crystal orders would also depend on quantum fluctuations and on the anisotropy, which is left out.", "The remaining notes are on the crystal's structure and ground state.", "Without a U, the gap in r²SCAN of a compound with moments on an open d shell can be several times too narrow."]}, "run_times": {"this_property": ["r²SCAN single point, 8 runs (36 atoms, spin-polarised): from 13 s to 33 s (both of those: 16 k-points) on 16 vCPUs (Intel Xeon), summing to 3.3 min.", "r²SCAN single point, 2 runs (18 atoms, 32 k-points, spin-polarised): 22 to 28 s each on 4 vCPUs (Intel Xeon).", "UppASD, classical Heisenberg Monte Carlo temperature scan with the model's ground state (4 spins and 36 couplings per cell, supercells of some thousands of spins): 86 s on 16 vCPUs (AMD EPYC).", "Together these used 79 vCPU-minutes."]}}